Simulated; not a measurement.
{"formula": "CaMg30CoO32", "space_group": "P4/mmm", "property": "Bader charges", "method": {"name": "r²SCAN+U (U = 2.3 eV on Co), with Bader's analysis of the density", "program": "our DFT code", "known_error": "In our tests on over 100 crystals, our DFT code's and VASP's mean charges of an element differed by 0.01 e in the median, and by about 0.3 e at most, in perchlorates, where our DFT code's match a calculation with all the electrons."}, "notes": ["Sites are numbered by element in the order of the structure's list, and are given only where an element's atoms differ by 0.05 e or more.", "A Bader charge is not an oxidation state: in a salt it's usually smaller, and in an alloy it also counts how the atoms share the space.", "Our own script averages the atoms' charges, and gives any maximum of the density on a bond between two like atoms of a non-metal or metalloid to those atoms.", "The remaining notes are on the crystal's structure and ground state.", "In our tests on oxides, the gap in r²SCAN with a U missed measured ones by 0.5 eV on average, and was about as often too wide as too narrow.", "r²SCAN+U can choose the wrong magnetic order, or give one to a crystal that really has none."], "caution": "The crystal's structure or ground state is in some doubt; see the notes after the results.", "structure": {"cell": {"a": 8.459, "c": 8.46}, "sites": [["Ca", "1a", 0, 0, 0], ["Mg", "1b", 0, 0, 0.5], ["Mg", "1d", 0.5, 0.5, 0.5], ["Mg", "2e", 0, 0.5, 0.5], ["Mg", "2f", 0, 0.5, 0], ["Mg", "4j", 0.2531, 0.2531, 0], ["Mg", "4k", 0.2504, 0.2504, 0.5], ["Mg", "8s", 0.2531, 0, 0.253], ["Mg", "8t", 0.2504, 0.5, 0.2503], ["Co", "1c", 0.5, 0.5, 0], ["O", "2g", 0, 0, 0.2626], ["O", "2h", 0.5, 0.5, 0.2536], ["O", "4i", 0, 0.5, 0.2523], ["O", "4l", 0.2625, 0, 0], ["O", "4m", 0.2521, 0, 0.5], ["O", "4n", 0.2492, 0.5, 0], ["O", "4o", 0.2504, 0.5, 0.5], ["O", "8r", 0.2502, 0.2502, 0.2497]], "relaxed_in": "r²SCAN+U (U = 2.3 eV on Co)", "starting_structure": "a calculated one from the Materials Project"}, "values": {"mean_charges_e": {"Ca": 1.47, "Mg": 1.74, "Co": 1.32, "O": -1.72}, "charges_of_unlike_sites_e": {"O1": -1.7, "O2": -1.68, "O3": -1.74, "O4": -1.7, "O5": -1.74, "O6": -1.67, "O7": -1.74, "O8": -1.74}, "mean_basin_volumes_Å3": {"Ca": 9.8, "Mg": 4.5, "Co": 8.9, "O": 14.1}}, "ground_state": {"method": "r²SCAN+U", "program": "our DFT code", "energy_above_hull_meV_per_atom": 17, "magnetic_order": "ferromagnetic", "kind_of_order_is_decided_in_this_method": false}, "notes_on_the_results": {"notes": ["The remaining notes are on the crystal's structure and ground state.", "The magnetic order is undecided, since the lowest states are too close to rank with confidence. The spins lie 8.5 Å or more apart and hardly couple, so they would be paramagnetic at all but the lowest temperatures."]}, "run_times": {"this_property": ["Our DFT code, r²SCAN+U single point with Bader charges (64 atoms, 96 k-points, spin-polarised): 2.9 min on 16 vCPUs (AMD EPYC)."]}}